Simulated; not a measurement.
{"material": "amorphous Si₀.₈La₀.₂O₁.₉ on GaN", "family": "amorphous insulators on GaN and silicon carbide", "design": {"channel": "GaN", "host": "Si", "guest": "La", "share": 0.2, "nitrogen": 0}, "what": "one cell of amorphous Si₀.₈La₀.₂O₁.₉", "formula": "La8O76Si32", "method": "Quenched from the melt with the learned potential PET-MAD, which also gave the vibrations, and relaxed with its cell in r²SCAN (our DFT code). The gap with vibrations is from one snapshot, so its difference from the gap at rest is noisy. A gap is at Γ. It passes over one filled level for every 20 anions, and up to as many empty ones that are spread over fewer than ten atoms. The optical permittivity is from r²SCAN in VASP.", "check_against_measurements": {"summary": "Barriers for holes were compared with 18 photoemission values from three groups, mostly of simple oxides on GaN. A change of insulator within one group's values was 0.63 eV off, against 1.03 eV for predicting no change, but among the metal oxides alone it was hardly better than predicting no change. Barriers for electrons failed the same check (1.6 eV off, no better than no change), and oxynitrides, the interface's own dipole and the other properties are unchecked.", "properties": {"barrier for holes": {"bar": "missed, with an error in a change of 0.63 eV, where 0.5 was allowed and predicting no change gives 1.03", "least_change_taken_as_resolved": "0.65 eV"}}, "failed": {"barrier for electrons": "an error in a change of 1.63 eV, against a bar of 0.50 and 1.60 for predicting no change"}}, "known_limit": "Against 12 measured cases on GaN and SiC, ten of this method's conduction edges were within about 0.8 eV, as often high as low. MgO's was about 3 eV too low, and that of an oxide of Al and Ti 1.5 eV too high. So a change in the barrier for electrons between insulators was no better than predicting none.", "caveats": ["By our own rule, a cell is partly crystallised if its cations' strongest Bragg peak is over half a perfect crystal's. Glassy ones have 0.15 to 0.4 of it, and some lie between.", "The hybrid's gaps of these glasses can miss those of real films by about 2 eV either way. Silica's is 9.9 eV against a measured 8.9 (Afanas'ev and Stesmans, 2000), and MgO's barriers on GaN are 2.3 eV for holes and 0.1 for electrons, against a measured 1.2 and 2.8 (Supardan and colleagues, 2019)."], "quench_ps": 13.8, "partly_crystallised": false, "density_g_cm3": 3.081, "optical_permittivity_zz": 2.484, "gap_ev": {"r2scan": 4.922, "hse06": 6.217, "dielectric_dependent_pbe0": 8.455, "dielectric_dependent_pbe0_with_vibrations": 8.265}, "cations": {"La": {"anions_around": 6.875, "median_bond_angstrom": 2.511}, "Si": {"anions_around": 4.031, "median_bond_angstrom": 1.626}}, "largest_force_left_ev_angstrom": 0.041, "structure_from_learned_potential": {"lattice_angstrom": [[12.039, 0.0, 0.0], [0.0, 12.039, 0.0], [0.0, 0.0, 12.039]], "sites_fractional": [["O", 0.5677, 0.0764, 0.019], ["O", 0.1719, 0.0237, 0.2972], ["O", 0.8992, 0.7371, 0.5128], ["O", 0.3619, 0.0439, 0.0938], ["O", 0.7391, 0.1211, 0.1446], ["O", 0.8854, 0.8256, 0.9246], ["O", 0.0115, 0.6805, 0.3346], ["Si", 0.1001, 0.211, 0.5593], ["O", 0.5532, 0.6421, 0.3039], ["O", 0.6283, 0.6868, 0.6999], ["O", 0.6874, 0.4927, 0.8748], ["O", 0.6675, 0.7694, 0.9064], ["O", 0.3169, 0.5356, 0.5871], ["O", 0.5014, 0.4281, 0.9704], ["Si", 0.0454, 0.2612, 0.0377], ["O", 0.2768, 0.808, 0.6608], ["Si", 0.5123, 0.9833, 0.3048], ["Si", 0.3, 0.0847, 0.7863], ["O", 0.0193, 0.4108, 0.3342], ["O", 0.2041, 0.0301, 0.709], ["O", 0.258, 0.2018, 0.8379], ["Si", 0.3201, 0.4569, 0.4769], ["Si", 0.1904, 0.3299, 0.1589], ["Si", 0.8172, 0.8197, 0.4429], ["Si", 0.2574, 0.9304, 0.3425], ["O", 0.6924, 0.3, 0.7546], ["Si", 0.5211, 0.3545, 0.0824], ["O", 0.0723, 0.89, 0.623], ["O", 0.5136, 0.0995, 0.2347], ["La", 0.9961, 0.9624, 0.9859], ["Si", 0.9819, 0.3452, 0.8204], ["Si", 0.9456, 0.7643, 0.2499], ["O", 0.2463, 0.8255, 0.2573], ["O", 0.3092, 0.9913, 0.8861], ["O", 0.5603, 0.8827, 0.2362], ["O", 0.9779, 0.34, 0.9551], ["La", 0.3092, 0.7489, 0.8556], ["O", 0.856, 0.308, 0.3881], ["O", 0.7189, 0.4917, 0.6598], ["O", 0.3693, 0.5247, 0.3722], ["Si", 0.6857, 0.0305, 0.4989], ["O", 0.7619, 0.1216, 0.4377], ["La", 0.81, 0.1138, 0.7473], ["O", 0.9979, 0.0035, 0.7968], ["O", 0.7103, 0.7499, 0.3988], ["La", 0.4433, 0.912, 0.6041], ["O", 0.3391, 0.3732, 0.7402], ["O", 0.1239, 0.7126, 0.5201], ["O", 0.5134, 0.6311, 0.8791], ["Si", 0.474, 0.1167, 0.1071], ["Si", 0.9502, 0.3059, 0.2805], ["Si", 0.7318, 0.2525, 0.1723], ["La", 0.6675, 0.7514, 0.1472], ["O", 0.0112, 0.1836, 0.3049], ["O", 0.0102, 0.135, 0.0437], ["O", 0.7679, 0.923, 0.5145], ["O", 0.6069, 0.5908, 0.0678], ["Si", 0.3671, 0.5027, 0.7063], ["O", 0.1983, 0.2485, 0.6414], ["O", 0.3152, 0.5798, 0.7982], ["Si", 0.0724, 0.0084, 0.688], ["Si", 0.0582, 0.4251, 0.4605], ["O", 0.7752, 0.1232, 0.9306], ["O", 0.4799, 0.8198, 0.7762], ["O", 0.251, 0.4443, 0.1708], ["O", 0.1823, 0.2782, 0.0328], ["Si", 0.1772, 0.8233, 0.5721], ["La", 0.5294, 0.2588, 0.6472], ["O", 0.0475, 0.3285, 0.1611], ["O", 0.1958, 0.9051, 0.0496], ["O", 0.9571, 0.2301, 0.7638], ["O", 0.6698, 0.269, 0.2936], ["O", 0.489, 0.4252, 0.1905], ["Si", 0.221, 0.3061, 0.7598], ["O", 0.635, 0.0786, 0.6132], ["La", 0.365, 0.5861, 0.1897], ["O", 0.1925, 0.4239, 0.4566], ["Si", 0.1765, 0.8012, 0.1423], ["O", 0.3845, 0.9707, 0.3501], ["O", 0.2201, 0.6894, 0.0892], ["Si", 0.7032, 0.0669, 0.0251], ["O", 0.4441, 0.2443, 0.0806], ["O", 0.4148, 0.3601, 0.4987], ["O", 0.6517, 0.3161, 0.085], ["O", 0.1146, 0.3804, 0.7945], ["O", 0.5057, 0.7835, 0.4859], ["Si", 0.7479, 0.4223, 0.7742], ["O", 0.8818, 0.4316, 0.7883], ["O", 0.0037, 0.5389, 0.5074], ["Si", 0.7629, 0.8681, 0.9002], ["O", 0.7326, 0.9327, 0.0243], ["Si", 0.5753, 0.7341, 0.8149], ["O", 0.576, 0.0023, 0.4244], ["O", 0.0425, 0.8198, 0.1677], ["O", 0.8886, 0.8585, 0.3338], ["O", 0.411, 0.0952, 0.7114], ["O", 0.5047, 0.4975, 0.6867], ["Si", 0.1411, 0.1535, 0.3225], ["Si", 0.0078, 0.6674, 0.4695], ["Si", 0.585, 0.7, 0.4208], ["Si", 0.3256, 0.9452, 0.0131], ["O", 0.6009, 0.5882, 0.5056], ["La", 0.5508, 0.4338, 0.3693], ["O", 0.0234, 0.3193, 0.5374], ["O", 0.397, 0.8347, 0.0087], ["O", 0.2354, 0.8949, 0.4711], ["O", 0.8487, 0.7135, 0.1777], ["O", 0.7403, 0.94, 0.7933], ["O", 0.2217, 0.234, 0.2497], ["Si", 0.5838, 0.5353, 0.9498], ["Si", 0.7397, 0.2514, 0.4122], ["O", 0.652, 0.3057, 0.4982], ["O", 0.17, 0.1718, 0.4516], ["Si", 0.6131, 0.5684, 0.6394], ["O", 0.0289, 0.1031, 0.6003], ["O", 0.8535, 0.305, 0.1816]]}, "structure_after_r2scan": {"lattice_angstrom": [[11.705, 0.324, 0.217], [0.324, 12.192, 0.176], [0.217, 0.176, 12.197]], "sites_fractional": [["O", 0.5712, 0.1002, 0.0122], ["O", 0.1745, 0.0206, 0.3001], ["O", 0.8973, 0.7361, 0.5135], ["O", 0.3614, 0.0548, 0.0777], ["O", 0.7404, 0.1132, 0.144], ["O", 0.8883, 0.8371, 0.9311], ["O", 0.0233, 0.6823, 0.3366], ["Si", 0.1068, 0.2115, 0.5547], ["O", 0.5522, 0.6463, 0.3063], ["O", 0.6281, 0.68, 0.6972], ["O", 0.6753, 0.4875, 0.875], ["O", 0.6755, 0.7675, 0.8914], ["O", 0.2898, 0.5248, 0.5956], ["O", 0.4896, 0.4422, 0.9874], ["Si", 0.0596, 0.2693, 0.0375], ["O", 0.2728, 0.7952, 0.6618], ["Si", 0.5178, 0.9884, 0.3067], ["Si", 0.2992, 0.0816, 0.7812], ["O", 0.0131, 0.4109, 0.3299], ["O", 0.2199, 0.0225, 0.6937], ["O", 0.241, 0.1946, 0.8297], ["Si", 0.3136, 0.4571, 0.483], ["Si", 0.1998, 0.3317, 0.1599], ["Si", 0.8114, 0.8157, 0.4412], ["Si", 0.2612, 0.922, 0.3418], ["O", 0.6892, 0.2936, 0.7638], ["Si", 0.5172, 0.3594, 0.092], ["O", 0.0719, 0.894, 0.6165], ["O", 0.5063, 0.0983, 0.2274], ["La", 0.9901, 0.9814, 0.9858], ["Si", 0.9781, 0.3425, 0.824], ["Si", 0.9497, 0.7634, 0.2517], ["O", 0.2531, 0.823, 0.2547], ["O", 0.3023, 0.99, 0.8816], ["O", 0.583, 0.8895, 0.2474], ["O", 0.9825, 0.345, 0.9568], ["La", 0.3098, 0.7443, 0.8663], ["O", 0.8506, 0.3098, 0.3816], ["O", 0.7082, 0.4791, 0.6592], ["O", 0.367, 0.5327, 0.3848], ["Si", 0.6848, 0.0338, 0.4965], ["O", 0.7709, 0.1148, 0.4314], ["La", 0.8144, 0.114, 0.7481], ["O", 0.0118, 0.002, 0.7958], ["O", 0.711, 0.7422, 0.4007], ["La", 0.427, 0.9107, 0.601], ["O", 0.3361, 0.3695, 0.7442], ["O", 0.1228, 0.7049, 0.5259], ["O", 0.5082, 0.64, 0.8801], ["Si", 0.4687, 0.1266, 0.103], ["Si", 0.9511, 0.3062, 0.2764], ["Si", 0.7321, 0.2435, 0.1717], ["La", 0.6713, 0.7496, 0.1485], ["O", 0.0166, 0.1856, 0.3068], ["O", 0.0364, 0.1434, 0.0445], ["O", 0.7563, 0.9168, 0.5116], ["O", 0.6022, 0.598, 0.0665], ["Si", 0.3505, 0.5017, 0.7113], ["O", 0.2048, 0.2514, 0.6323], ["O", 0.3002, 0.5784, 0.8049], ["Si", 0.0824, 0.0062, 0.6826], ["Si", 0.0538, 0.4222, 0.4528], ["O", 0.8033, 0.0982, 0.9412], ["O", 0.4777, 0.8233, 0.7716], ["O", 0.2526, 0.4444, 0.1806], ["O", 0.1978, 0.2937, 0.032], ["Si", 0.1758, 0.8123, 0.5717], ["La", 0.5269, 0.2553, 0.6479], ["O", 0.0519, 0.3309, 0.1608], ["O", 0.1986, 0.9156, 0.0546], ["O", 0.9588, 0.2254, 0.7795], ["O", 0.6665, 0.2589, 0.2929], ["O", 0.4934, 0.4273, 0.202], ["Si", 0.2169, 0.3034, 0.7515], ["O", 0.6426, 0.087, 0.6105], ["La", 0.3606, 0.5868, 0.1996], ["O", 0.1922, 0.4177, 0.4469], ["Si", 0.1822, 0.8097, 0.1415], ["O", 0.3875, 0.9644, 0.349], ["O", 0.23, 0.6999, 0.0845], ["Si", 0.7053, 0.0617, 0.0274], ["O", 0.4351, 0.2566, 0.0908], ["O", 0.4163, 0.3628, 0.5044], ["O", 0.651, 0.3121, 0.0856], ["O", 0.1068, 0.3817, 0.7829], ["O", 0.4998, 0.7868, 0.4846], ["Si", 0.7376, 0.4154, 0.7761], ["O", 0.8732, 0.4267, 0.7887], ["O", 0.0003, 0.5361, 0.5022], ["Si", 0.7608, 0.8711, 0.899], ["O", 0.7092, 0.9264, 0.0224], ["Si", 0.5776, 0.7361, 0.8097], ["O", 0.5705, 0.0194, 0.4256], ["O", 0.0445, 0.8245, 0.1697], ["O", 0.8844, 0.8562, 0.3323], ["O", 0.417, 0.0967, 0.7125], ["O", 0.4901, 0.5066, 0.6866], ["Si", 0.1498, 0.1511, 0.3219], ["Si", 0.01, 0.6643, 0.4699], ["Si", 0.5819, 0.6999, 0.4212], ["Si", 0.3292, 0.9519, 0.0084], ["O", 0.596, 0.5882, 0.5068], ["La", 0.5559, 0.4375, 0.3762], ["O", 0.0205, 0.3166, 0.5305], ["O", 0.4069, 0.842, 0.0066], ["O", 0.2382, 0.8789, 0.4677], ["O", 0.857, 0.7094, 0.1832], ["O", 0.7386, 0.9494, 0.7952], ["O", 0.2308, 0.2288, 0.2453], ["Si", 0.5756, 0.5414, 0.955], ["Si", 0.74, 0.2436, 0.4073], ["O", 0.6517, 0.2992, 0.4962], ["O", 0.1804, 0.1672, 0.4487], ["Si", 0.6043, 0.5668, 0.6393], ["O", 0.0346, 0.1088, 0.6039], ["O", 0.8554, 0.2935, 0.1789]]}, "run_times": ["r²SCAN and HSE06 on the channel's crystal in our DFT code (4 atoms): 11 s on 16 vCPUs (Intel Xeon).", "melt, quench and vibrations of the glass with PET-MAD, 6 runs (116 atoms): 2,178 to 2,872 s each on 4 vCPUs (AMD EPYC).", "r²SCAN relaxation of the glass in our DFT code, 6 runs (116 atoms): 149 to 492 s each on 16 vCPUs (AMD EPYC).", "levels of the glass in our DFT code, once with HSE06 and twice with dielectric-dependent PBE0, 6 runs (116 atoms): 288 to 485 s each on 16 vCPUs (AMD EPYC, Intel Xeon).", "melt and quench of the insulator on the channel with PET-MAD, 10 runs (293 atoms): 665 to 2,904 s each on 16 vCPUs (AMD EPYC, Intel Xeon).", "r²SCAN relaxation of the stack in our DFT code, 10 runs (383 atoms): 423 to 1,124 s each on 16 vCPUs (Intel Xeon)."]}